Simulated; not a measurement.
{"formula": "KSnH", "space_group": "P2_1/m", "property": "one free layer's structure and bands, and the energy to peel it off the crystal", "method": {"name": "r²SCAN+rVV10, with HSE06 for the gap that is marked so", "program": "dft", "known_error": "In our tests its exfoliation energies lay within the wide scatter of measurements for three crystals and 35% under the one measurement for a fourth, the gaps of 11 monolayers were on average a fifth narrower than tunnelling spectra give on a substrate (which itself narrows them), and the ionisation energies of three dichalcogenides were within 0.15 eV of the usual values on a substrate, so that with the narrow gaps their affinities came out 0.4 to 0.6 eV too large, while wide-gap BN's ionisation energy was 1.5 eV too small. Those tests were all without HSE06."}, "notes": ["Energies are for each Å² that the layer has in the crystal.", "X lies along the layer's a, and Y along its b.", "The layer's other figures leave out spin–orbit coupling.", "The layer was relaxed with about 14 Å of vacuum between its images, keeping its symmetry, and wasn't tested for distortions or unstable vibrations. Its cell is converged to about 0.3% by its stress, with any steps made between relaxations in fixed cells.", "The space group and the ground state are the bulk crystal's, as are the sizes of the errors in the later notes, though their warnings about the method hold for the layer too."], "caution": "Some of these results are doubtful; see the notes after them.", "values": {"exfoliation_energy_meV_per_Å2": 24.4, "exfoliation_energy_meV_per_atom": 100, "layer_band_gap_eV": 0.92, "layer_gap_is_direct": false, "layer_least_direct_gap_eV": 1.32, "layer_valence_top_at": "Y", "layer_conduction_bottom_at": "Γ", "layer_band_gap_hse06_eV": 1.12, "layer_band_gap_with_spin_orbit_eV": 0.87, "layer_ionisation_energy_eV": 2.79, "layer_electron_affinity_eV": 1.88, "layer_magnetic_order": "none", "layer_thickness_between_outermost_nuclei_Å": 3.81, "layer_strain_when_freed_percent": {"least": -3.4, "greatest": -0.3}, "layer_spacing_in_the_crystal_Å": 6.56, "shortest_contact_between_layers_Å": 3.75}, "structure": {"free_layer": {"layer_group_in_its_standard_setting": "p2_1/m11", "cell": {"a": 4.582, "b": 5.175, "gamma": 90.0}, "columns": ["element", "x", "y", "height_Å"], "atoms": [["K", 0.25, 0.9818, -1.904], ["K", 0.75, 0.0182, 1.904], ["Sn", 0.75, 0.4881, -0.949], ["Sn", 0.25, 0.5119, 0.949], ["H", 0.75, 0.1386, -0.827], ["H", 0.25, 0.8614, 0.827]], "relaxed_in": "r²SCAN+rVV10"}, "bulk_crystal": {"cell": {"a": 5.355, "b": 4.595, "c": 7.095, "beta": 112.5}, "sites": [["K", "2e", 0.1624, 0.25, 0.2858], ["Sn", "2e", 0.4126, 0.25, 0.857], ["H", "2e", 0.0852, 0.25, 0.8759]], "relaxed_in": "r²SCAN+rVV10", "starting_structure": "a guess, made by putting other elements into another crystal's structure, and relaxing or resizing it with learned potentials"}}, "ground_state": {"method": "r²SCAN+rVV10", "program": "dft", "energy_above_hull_meV_per_atom": 0, "magnetic_order": "none"}, "notes_on_the_results": {"notes": ["Where the edges lie is less sure than the gap, since other valleys may come close.", "In HSE06, by the DFT code, at the same positions and without spin–orbit coupling, the layer's gap is 1.12 eV, indirect by 0.43 eV. The crystal's gap in HSE06 is 0.89 eV.", "In the DFT code's r²SCAN+rVV10, the layer's gap is 0.87 eV with spin–orbit coupling and 0.91 eV without.", "The shortest contact between the crystal's layers is K–Sn, which may be partly a chemical bond, unlike those in the van der Waals crystals of our tests.", "The remaining notes are on the crystal's structure and ground state.", "At its size, the gap in r²SCAN+rVV10 is typically 20 to 40% too narrow, by our tests, and can be under half the real one."]}, "run_times": {"this_property": ["r²SCAN+rVV10 single point, 5 runs (6 atoms): from 7 s (42 k-points, cell with vacuum) to 13 s (252 k-points) on 4 vCPUs, summing to 49 s.", "r²SCAN+rVV10 single point (6 atoms, 252 k-points): 10 s on 16 vCPUs (Intel Xeon).", "r²SCAN+rVV10 relaxation in a fixed cell, 5 runs (6 atoms, 42 k-points, cell with vacuum): from 6 s (4 steps) to 12 s (5 steps) on 16 vCPUs, summing to 44 s.", "r²SCAN+rVV10 single point with band energies, 2 runs (6 atoms, 42 k-points, bands at 106 k-points, cell with vacuum): 5 to 7 s each on 16 vCPUs (AMD EPYC).", "r²SCAN+rVV10 single point with band energies, 2 runs (6 atoms, 42 k-points, cell with vacuum): 7 s (bands at 15 k-points) and 7 s (bands at 10 k-points) on 4 vCPUs (AMD EPYC).", "HSE06 single point with band energies (6 atoms, 36 k-points, bands at 1 k-point): 15 s on 32 vCPUs (Intel Xeon).", "HSE06 single point with band energies (6 atoms, 96 k-points, bands at 5 k-points): 10 s on 16 vCPUs (Intel Xeon).", "r²SCAN+rVV10+SOC single point with band energies (6 atoms, 32 k-points, bands at 14 k-points, cell with vacuum): 7 s on 16 vCPUs (AMD EPYC).", "Together these used 34 vCPU-minutes."]}}